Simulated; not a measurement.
{"formula": "Ta3Fe2", "space_group": "P4/mmm", "property": "electric field gradients and quadrupole couplings", "method": {"name": "r²SCAN", "program": "dft", "known_error": "In our tests on 74 crystals, none a known magnet or with a U, 83 quadrupole couplings lay typically 10% from the measured ones, but small ones can be far off, and in four salts with nearly degenerate d orbitals Fe's Mössbauer splittings were mostly 1.6 to 3 times too large."}, "notes": ["The gradients are for atoms at rest. Vzz is the tensor's principal value of largest size. A coupling is the size of eQVzz/h, for the isotope's tabulated quadrupole moment Q (Stone, IAEA, INDC(NDS)-0833, 2021). A site's number counts its element's sites in the structure's order.", "Spin–orbit coupling is left out, which can move the gradients at and beside Ta. In our tests it moved some heavy elements' by next to nothing, and Bi's in Bi₂Se₃ by over half.", "The gradients are those of the magnetic state, whose order, uneven filling of the orbitals or slight distortion can give a site a gradient or an asymmetry that the structure's symmetry forbids. Where it makes a site's atoms differ, the largest is given. An NQR line leaves out the hyperfine field of that order, which would split it.", "The remaining notes are on the crystal's structure and ground state.", "r²SCAN puts the magnetic metals Cr, Fe and Co too low in energy beside many of their compounds, so one that has been made can seem unstable, most of all where that element is among its competing phases.", "r²SCAN can give a metal moments that are too large, or that the real one lacks, and can choose the wrong order."], "caution": "Some of these results are doubtful; see the notes after them.", "values": {"sites": {"Ta1": {"Vzz_1e21_V_per_m2": -0.31, "asymmetry": 0.0, "Vzz_axis": "along c", "isotope": "181Ta", "quadrupole_coupling_size_MHz": 23.6, "highest_NQR_line_MHz": 5.06}, "Ta2": {"Vzz_1e21_V_per_m2": 11.3, "asymmetry": 0.0, "Vzz_axis": "along c", "isotope": "181Ta", "quadrupole_coupling_size_MHz": 863, "highest_NQR_line_MHz": 185}, "Ta3": {"Vzz_1e21_V_per_m2": -0.65, "asymmetry": 0.0, "Vzz_axis": "along c", "isotope": "181Ta", "quadrupole_coupling_size_MHz": 50.1, "highest_NQR_line_MHz": 10.7}, "Ta4": {"Vzz_1e21_V_per_m2": 7.39, "asymmetry": 0.0, "Vzz_axis": "along c", "isotope": "181Ta", "quadrupole_coupling_size_MHz": 567, "highest_NQR_line_MHz": 121}, "Fe1": {"Vzz_1e21_V_per_m2": -0.22, "asymmetry": 0.0}, "Fe2": {"Vzz_1e21_V_per_m2": -1.84, "asymmetry": 0.0}}}, "structure": {"cell": {"a": 3.087, "c": 15.936}, "sites": [["Ta", "1a", 0, 0, 0], ["Ta", "1d", 0.5, 0.5, 0.5], ["Ta", "2g", 0, 0, 0.1906], ["Ta", "2g", 0, 0, 0.3828], ["Fe", "2h", 0.5, 0.5, 0.096], ["Fe", "2h", 0.5, 0.5, 0.2887]], "relaxed_in": "r²SCAN", "starting_structure": "a calculated one from the Alexandria database"}, "ground_state": {"method": "r²SCAN", "program": "dft", "energy_above_hull_meV_per_atom": 54, "magnetic_order": "ferromagnetic", "kind_of_order_is_decided_in_this_method": false}, "notes_on_the_results": {"notes": ["At Ta1, a coarser mesh of k-points changes the gradient by 7%.", "By Löwdin's projections, Ta2's d orbitals hold 4.11 electrons, and dxy + dx²−y² − (dxz + dyz)/2 − dz² is −0.06, with z along the axis of Vzz; Ta3's d orbitals hold 4.10 electrons, and dxy + dx²−y² − (dxz + dyz)/2 − dz² is −0.03, with z along the axis of Vzz; Ta4's d orbitals hold 4.13 electrons, and dxy + dx²−y² − (dxz + dyz)/2 − dz² is +0.03, with z along the axis of Vzz. These counts move charge from anions to cations, so they compare only between sites with like neighbours, and to about 0.03 electron. A positive imbalance makes Vzz more positive, but uneven p orbitals, which aren't counted, often outweigh it.", "At Fe1 and Fe2, a coarser mesh of k-points may change the gradient by up to a quarter, or by 0.04 × 10²¹ V/m² where it is small.", "The remaining notes are on the crystal's structure and ground state.", "Learned potentials relaxed some other structures of this formula and put them higher, and DFT didn't calculate them, so one may still be lower.", "The magnetic order is undecided, since the lowest states are too close to rank with confidence."]}, "run_times": {"this_property": ["r²SCAN single point with electric field gradients, 2 runs (10 atoms, spin-polarised): 51 s (1,350 k-points) and 83 s (2,646 k-points) on 16 vCPUs (AMD EPYC).", "r²SCAN single point (10 atoms, 576 k-points, spin-polarised): 80 s on 4 vCPUs (AMD EPYC).", "Together these used 41 vCPU-minutes."]}}